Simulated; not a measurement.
{"formula": "K2Y2NpS6", "space_group": "C2/m", "property": "relaxed structure and formation energy", "method": {"name": "r²SCAN+rVV10", "program": "dft", "known_error": "On compounds of Pa to Cm in our tests, with or without rVV10, it missed over 50 measured formation enthalpies by 0.07 to 0.08 eV per atom and 147 volumes by 2.2% on average."}, "notes": ["A learned potential took the relaxation's first steps, and DFT finished it. No distortion of lower symmetry was looked for, except any that an order of spins or orbitals brings, so the crystal may be unstable against one.", "The values with spin–orbit coupling rest on a further run, with no atom moved and the spins started along c. All the others leave it out. With Pa to Cm we haven't tested the coupling's effect on the formation energy against measurement, and it can differ much between functionals and between programs.", "The hull is built from a list of measured and predicted phases of these elements, in the same method. Most of those were relaxed by a learned potential and then loosely by DFT, which in a few left the potential's cell as it was.", "In our tests the cohesive energies of 22 transition metals missed by 0.4 eV per atom on average, and a compound carries its elements' errors in proportion.", "In our tests the cohesive energies of Th to Cm missed by up to 1 eV per atom.", "A label such as S1 counts that element's sites, in the structure's order.", "The formation energy is relative to bcc K, hcp Y (ferromagnetic in r²SCAN+rVV10, unlike the real metal; the moments lower that metal by about 40 meV per Y atom), α-Np and orthorhombic S₈.", "Our list of phases has no other structure of this formula, so none was compared.", "A partly filled 5f shell has several states in r²SCAN, and a calculation can end in one that is up to 0.1 eV per atom above the lowest, with another gap and another ranking of the magnetic orders.", "The moments on neptunium are the spins alone, without the orbital moment, which opposes the spin and is usually as large or larger. The real moments on neptunium, and their order, may be quite different, or they may vanish.", "Neptunium has no stable isotope, so this crystal is radioactive.", "With spin–orbit coupling a gap in r²SCAN+rVV10 is usually too narrow, so it needn't be nearer the real one than the gap without.", "r²SCAN+rVV10 can choose the wrong magnetic order, or give one to a crystal that really has none."], "values": {"formation_energy_eV_per_atom": -2.094, "energy_above_hull_meV_per_atom": 15, "cohesive_energy_eV_per_atom": 5.18, "band_gap_eV": 1.52, "gap_is_direct": true, "least_direct_gap_eV": 1.52, "density_g_per_cm3": 3.72, "volume_Å3_per_atom": 27.82, "magnetic_order": "antiferromagnetic", "kind_of_order_is_decided_in_this_method": true, "net_moment_μB_per_formula_unit": 0.0, "formation_energy_with_spin_orbit_eV_per_atom": -2.092, "band_gap_with_spin_orbit_eV": 1.36, "dimensions_of_bonding": 3, "is_polar": false, "nearest_neighbours_Å": {"Np–S": 2.7, "Y–S": 2.74, "K–S": 3.2}, "neighbours": {"K": "6 S at 3.20 Å [KS₆ octahedron, angles 76 to 103°]", "Y": "6 S (2 at 2.74 and 4 at 2.75 Å) [YS₆ octahedron, angles 85 to 95°]", "Np": "6 S (2 at 2.70 and 4 at 2.71 Å) [NpS₆ octahedron, angles 86 to 94°]", "S1": "1 Np at 2.70 Å, 2 Y at 2.75 Å and 2 K at 3.20 Å", "S2": "1 Np at 2.71 Å, 2 Y at 2.74 and 2.75 Å and 2 K at 3.20 Å"}, "shortest_distances_of_other_pairs_Å": {"K–K": 3.97, "Y–Y": 3.98, "Y–Np": 3.99}, "lowest_mixture_of_other_formulas": [{"formula": "KYS2", "space_group": "R-3m", "share_of_atoms": 0.727, "formation_energy_eV_per_atom": -2.206, "structure_is_from": "the Materials Project"}, {"formula": "Np3S5", "space_group": "Pnma", "share_of_atoms": 0.182, "formation_energy_eV_per_atom": -2.07, "structure_is_from": "the Materials Project"}, {"formula": "NpS3", "space_group": "P2_1/m", "share_of_atoms": 0.091, "formation_energy_eV_per_atom": -1.421, "structure_is_by_analogy": true}], "energy_above_that_mixture_meV_per_atom": 15}, "structure": {"cell": {"a": 6.928, "b": 11.978, "c": 7.736, "beta": 107.57}, "sites": [["K", "4g", 0, 0.1689, 0], ["Y", "4h", 0, 0.3339, 0.5], ["Np", "2c", 0, 0, 0.5], ["S", "4i", 0.2597, 0, 0.301], ["S", "8j", 0.2304, 0.1652, 0.6989]], "relaxed_in": "r²SCAN+rVV10", "before_relaxation": {"source": "a calculated one from the Alexandria database", "space_group": "C2/m", "cell": {"a": 6.971, "b": 12.043, "c": 7.885, "beta": 107.41}, "sites": [["K", "4g", 0, 0.1689, 0], ["Y", "4h", 0, 0.3338, 0.5], ["Np", "2c", 0, 0, 0.5], ["S", "4i", 0.2591, 0, 0.3051], ["S", "8j", 0.2286, 0.1649, 0.6952]]}}, "notes_on_the_results": {"notes": ["The lowest orders that were compared lie within 1 meV per magnetic atom of each other, so in this method the crystal would order only below about 10 K, if at all, unless other pairs of spins couple more strongly.", "Through its 6 S, Y shares edges with 3 Y and 3 Np. Through its 6 S, Np shares edges with 6 Y. That count leaves out K.", "Its gap is called direct or indirect in the zone of the magnetic cell, which is twice as large as the crystal's primitive cell and folds its bands. r²SCAN puts the filled 5f levels of neptunium too high and the empty ones too low, so the real gap may be much wider than r²SCAN's."]}, "run_times": {"relaxation_and_ground_state": ["The learned potential PET-OMat, first guess at the structure, which DFT may not use (11 atoms): 10 s on 4 vCPUs (AMD EPYC).", "r²SCAN+rVV10 single point, 7 runs (11 atoms): from 11 s (32 k-points, light settings) to 2.1 min (32 k-points, spin-polarised) on 4 vCPUs (Intel Xeon), summing to 7.4 min.", "r²SCAN+rVV10 single point, 7 runs (spin-polarised): from 33 s (22 atoms, 21 k-points, light settings) to 2.0 min (22 atoms, 16 k-points, light settings) on 16 vCPUs, summing to 7.2 min.", "r²SCAN+rVV10 relaxation (11 atoms, 32 k-points, spin-polarised, 6 steps): 93 s on 16 vCPUs (Intel Xeon).", "r²SCAN+rVV10 single point with band energies, 3 runs (22 atoms, spin-polarised): from 87 s (12 k-points, bands at 14 k-points) to 3.3 min (80 k-points, bands at 70 k-points) on 16 vCPUs (Intel Xeon), summing to 7.7 min.", "r²SCAN+rVV10+SOC single point with band energies, 2 runs (22 atoms, 12 k-points): 7.3 min (bands at 14 k-points) and 15 min (with a search for the band edges over many further k-points) on 16 vCPUs.", "Together these used 11 vCPU-hours."]}}